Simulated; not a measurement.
{"formula": "Ca2Au6Ga", "space_group": "P-3m1", "property": "electric field gradients and quadrupole couplings", "method": {"name": "r²SCAN", "program": "dft", "known_error": "These runs use's own PAW data, which differ from the ground state's."}, "notes": ["The gradients are for atoms at rest. Vzz is the tensor's principal value of largest size. A coupling is the size of eQVzz/h, for the isotope's tabulated quadrupole moment Q (Stone, IAEA, INDC(NDS)-0833, 2021).", "Spin–orbit coupling is left out, which can move the gradients at and beside Au. In our tests it moved some heavy elements' by next to nothing, and Bi's in Bi₂Se₃ by over half."], "caution": "Some of these results are doubtful; see the notes after them.", "values": {"sites": {"Ca": {"Vzz_1e21_V_per_m2": 0.1, "asymmetry": 0.0, "isotope": "43Ca", "quadrupole_coupling_size_MHz": 0.1, "highest_NQR_line_MHz": 0.021}, "Au": {"Vzz_1e21_V_per_m2": -11.4, "asymmetry": 0.44, "Vzz_axis": "at right angles to c", "isotope": "197Au", "quadrupole_coupling_size_MHz": 151, "highest_NQR_line_MHz": 78.1}, "Ga": {"Vzz_1e21_V_per_m2": -2.59, "asymmetry": 0.0, "isotope": "69Ga", "quadrupole_coupling_size_MHz": 10.7, "highest_NQR_line_MHz": 5.36}}}, "structure": {"cell": {"a": 6.011, "c": 5.843}, "sites": [["Ca", "2d", "1/3", "2/3", 0.1599], ["Au", "6i", 0.1773, 0.8227, 0.6888], ["Ga", "1a", 0, 0, 0]], "relaxed_in": "r²SCAN", "starting_structure": "a calculated one from the Alexandria database"}, "ground_state": {"method": "r²SCAN", "program": "dft", "energy_above_hull_meV_per_atom": 23, "magnetic_order": "none"}, "notes_on_the_results": {"notes": ["By Löwdin's projections in the DFT code, Au's d orbitals hold 9.71 electrons, and dxy + dx²−y² − (dxz + dyz)/2 − dz² is +0.01, with z along the axis of Vzz. These counts move charge from anions to cations, so they compare only between sites with like neighbours, and to about 0.03 electron. A positive imbalance makes Vzz more positive, but uneven p orbitals, which aren't counted, often outweigh it.", "The gradient at Au is less sure than the known error says. Those of linear gold(I) were 11 to 38% too small, and those of square-planar gold(III) up to 1.9 mm/s off, most of all where the measured one is near zero.", "At Ca and Ga, a coarser mesh of k-points may change the gradient by up to a quarter, or by 0.04 × 10²¹ V/m² where it is small."]}, "run_times": {"this_property": ["r²SCAN single point with electric field gradients (9 atoms, 2,688 k-points): 4.1 min on 4 vCPUs (Intel Xeon).", "r²SCAN single point with electric field gradients on a coarser k-mesh as a check (9 atoms, 1,188 k-points): 44 s on 4 vCPUs (Intel Xeon).", "r²SCAN single point (9 atoms, 576 k-points): 28 s on 4 vCPUs (AMD EPYC).", "Together these used 21 vCPU-minutes."]}}